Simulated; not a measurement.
{"formula": "Rb2NaHoF6", "space_group": "I4/m", "property": "point defect", "of": {"defect": "Zr on Ho's site"}, "method": {"name": "r²SCAN supercell at one k-point, searched from several starting structures in PBEsol, corrected for its size, and set against HSE06's band edges", "program": "VASP 6.6.1, with our DFT code for the band edges and the permittivity, and pydefect 0.10.1 for the correction"}, "notes": ["Charges from +1 to −1 were calculated, in a supercell of 60 atoms whose images lie 10.8 Å apart. There, at one mean-value k-point, away from Γ, VASP relaxed twelve defect structures with PBEsol, and then, with r²SCAN, the best at each charge that the defect held. A relaxation stops, often at its first step in the second functional, once it is predicted to gain under 4 meV more in the first or 8 meV in the second, and that gain is counted. One that runs out of steps may have up to 50 meV left. The size correction (after Kumagai and Oba) uses a static permittivity of 8.1 to 9.1 by axis.", "Only the nearest neighbours are listed, so longer bonds may be left out.", "The remaining notes are on the crystal's structure and ground state.", "Ho is calculated as trivalent, with its 4f electrons held in the core, so their moment and levels are left out. Its PAW file is pslibrary's, regenerated with an added f projector that was set by agreement with VASP.", "The gap in r²SCAN is usually too narrow, but the 4f levels that are left out, above all Pr's and Tb's, can really lie inside a wide gap, and make the real one narrower still."], "caution": "Some of these results are doubtful; see the notes after them.", "structure": {"cell": {"a": 6.21, "c": 8.842}, "sites": [["Rb", "4d", 0, 0.5, 0.25], ["Na", "2a", 0, 0, 0], ["Ho", "2b", 0, 0, 0.5], ["F", "4e", 0, 0, 0.2569], ["F", "8h", 0.2311, 0.2824, 0]], "relaxed_in": "r²SCAN", "starting_structure": "a calculated one from the Materials Project"}, "values": {"stable_charges": null, "transition_levels": null, "formation_energy_with_fermi_level_at_valence_band_top_eV": null, "formation_energy_with_fermi_level_in_mid_gap_eV": null}, "ground_state": {"method": "r²SCAN", "program": "our DFT code", "energy_above_hull_meV_per_atom": 0, "magnetic_order_without_4f_moments": "none"}, "notes_on_the_results": {"notes": ["The band edges are HSE06's, by our DFT code, 8.9 eV apart. Aligned by the mean electrostatic potential, HSE06's valence-band top lies 1.04 eV below r²SCAN's, and its conduction-band bottom 0.18 eV above r²SCAN's, whose gap is 7.67 eV with the supercell's settings. The 4f electrons of Ho are held in the core, so any band edge, level or trapping that they would bring is left out. Unless it is said below, a deep level stays put while those edges move, so its depth changes by that edge's shift.", "The defect's levels aren't settled, since at a charge of 0 a run didn't finish or didn't settle.", "The study goes on without counting those runs of the defect, so none of the numbers below is settled. As the Fermi level rises through the gap, the defect's charge goes from +1 to 0. (+1/0) lies 7.52 eV above the valence-band top and 1.37 eV below the conduction-band bottom. A missing state could only deepen the donor level.", "At a charge of +1, it has 6 F at 2.02 Å, where Ho had 6 F at 2.15 Å. At a charge of 0, with one unpaired electron and 86% of the atoms' spin on one Zr, it has 6 F at 2.12 Å, where Ho had 6 F at 2.15 Å.", "Formation energy, not settled: −2.55 eV with the Fermi level in mid-gap (−6.99 eV at the valence-band top and 0.52 eV at the conduction-band bottom), under the conditions of growth that favour the defect most, with chemical potentials, counted from the elements at 0 K, of 0.00 eV for Zr and −2.44 eV for Ho, in equilibrium with elemental Zr, solid NaF from the Materials Project, solid Rb₅Zr₂F₁₃ (structure by analogy) and solid Rb₃ZrF₇ (structure by analogy). Where the energy is below zero, the defect would form until it had moved the Fermi level.", "At a charge of 0 the defect can capture a hole from the valence-band top, which frees 7.52 eV. Its luminescence isn't settled, since its levels aren't, so these numbers are only for information. The atoms then move, by 4.2 amu^½ Å in mass-weighted distance, and give 1.88 eV to phonons, so the emission peaks at 5.64 eV. Of that relaxation, 0.71 eV is the correction for the cell's size, mostly for the ions' polarisation beyond it. The motion and its forces are only those within the cell. By the forces that set off that motion, the phonons' mean energy is 48 meV, and so the Huang–Rhys factor is 39. That makes the band 0.71 eV wide at half its height in the cold, and 0.83 eV at 300 K. The two states' parabolas cross 4.2 eV up, which is the classical barrier to capture without light. Any error in HSE06's gap passes into these energies.", "At a charge of 0 at least one starting structure didn't settle, or rearranged the whole cell, and is left out. Where Zr has a partly filled d or f shell, its levels are less sure, since r²SCAN misplaces such a shell."], "on_the_method": {"known_error": "Twenty donors' levels were 0.15 eV from measured ones on average, but the seven deeper than 0.1 eV were 0.4 off and the worst 1.4; formation energies were 0.5 eV off for Schottky and Frenkel pairs, nearly all in halides, and a like calculation of neutral oxygen vacancies was 0.8 eV off."}}, "run_times": {"this_property": ["Our DFT code, r²SCAN single point (10 atoms, 4×4×4 k-mesh): 11 s on 4 vCPUs (Intel Xeon).", "Our DFT code, HSE06 single point with band energies (10 atoms, 3×3×3 k-mesh, bands at 3 k-points): 26 s on 16 vCPUs (Intel Xeon).", "Our DFT code, r²SCAN single point with band energies (10 atoms, 5×5×5 k-mesh, bands at 4 k-points): 11 s on 4 vCPUs (Intel Xeon).", "Our DFT code, r²SCAN DFPT Γ-point phonons, permittivity and Born charges with their ground state (10 atoms, 4×4×4 k-mesh): 1.8 min on 16 vCPUs (AMD EPYC).", "pydefect, finite-size charge corrections, 14 runs: 2 to 4 s each on 4 vCPUs, summing to 32 s.", "Its runs, timed or not, include those on the perfect crystal, and any on an element, but not those behind its hull of competing phases."]}}